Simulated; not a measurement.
{"formula": "CoRuIr6", "space_group": "P4/mmm", "property": "Mössbauer parameters", "of": {"nucleus": "99Ru"}, "method": {"name": "r²SCAN", "program": "dft", "known_error": "In our tests its isomer shifts missed 11 measured ones by 0.06 mm/s on average, of a range of 1.9."}, "notes": ["The parameters are for atoms at rest. Velocities are for the γ ray of 89.4 keV. The coupling is eQVzz, for the excited level's tabulated quadrupole moment Q of +231 mb (Stone, IAEA, INDC(NDS)-0833, 2021).", "The hyperfine field rests on the calculated magnetic order, leaves out its orbital and dipolar parts, which can be as large, and isn't given as a value. In our tests on two oxides, with parallel spins, it was 0.9 and 2.9 times the measured one.", "The isomer shift is against Ru metal, from the density at the nucleus by a straight line that is fitted to the measured shifts of 11 sites. Four of those are complex ions, which we calculated in salts of our own choice. We haven't compared this nucleus's calculated couplings with measured ones.", "Spin–orbit coupling is left out, which can move the gradients at and beside Ir. In our tests it moved some heavy elements' by next to nothing, and Bi's in Bi₂Se₃ by over half.", "The gradients are those of the magnetic state, whose order, uneven filling of the orbitals or slight distortion can give a site a gradient or an asymmetry that the structure's symmetry forbids.", "The remaining notes are on the crystal's structure and ground state.", "r²SCAN puts the magnetic metals Cr, Fe and Co too low in energy beside many of their compounds, so one that has been made can seem unstable, most of all where that element is among its competing phases.", "r²SCAN can give a metal moments that are too large, or that the real one lacks, and can choose the wrong order."], "caution": "Some of these results are doubtful; see the notes after them.", "values": {"sites": {"Ru": {"isomer_shift_mm_per_s": -0.17, "quadrupole_coupling_mm_per_s": 0.03, "contact_hyperfine_field_T": null}}}, "structure": {"cell": {"a": 3.808, "c": 7.604}, "sites": [["Co", "1a", 0, 0, 0], ["Ru", "1b", 0, 0, 0.5], ["Ir", "1c", 0.5, 0.5, 0], ["Ir", "1d", 0.5, 0.5, 0.5], ["Ir", "4i", 0, 0.5, 0.2495]], "relaxed_in": "r²SCAN", "starting_structure": "a calculated one from the Alexandria database"}, "ground_state": {"method": "r²SCAN", "program": "dft", "energy_above_hull_meV_per_atom": 9, "magnetic_order": "antiferromagnetic"}, "notes_on_the_results": {"notes": ["At Ru, a coarser mesh of k-points changes the quadrupole coupling by 0.01 mm/s.", "So its gradient, in 10²¹ V/m², isn't given as a value: Vzz = +0.33 at right angles to c and η = 0.74.", "At Ru the calculation gives a contact hyperfine field of size 3.9 T.", "By Löwdin's projections, Ru's d orbitals hold 7.21 electrons, and dxy + dx²−y² − (dxz + dyz)/2 − dz² is 0.00, with z along the axis of Vzz. These counts move charge from anions to cations, so they compare only between sites with like neighbours, and to about 0.03 electron. A positive imbalance makes Vzz more positive, but uneven p orbitals, which aren't counted, often outweigh it."]}, "run_times": {"this_property": ["r²SCAN single point with electric field gradients, 2 runs (16 atoms, spin-polarised): 39 s (400 k-points) and 1.7 min (882 k-points) on 16 vCPUs.", "r²SCAN single point (16 atoms, 400 k-points, spin-polarised): 35 s on 16 vCPUs (AMD EPYC).", "Together these used 47 vCPU-minutes."]}}